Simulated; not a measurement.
{"formula": "Pr4C2Cl5", "space_group": "Immm", "property": "electron–phonon coupling and superconductivity", "method": {"name": "Harmonic phonons and their coupling to the electrons by linear response in r²SCAN, without spin–orbit coupling, and then the isotropic Eliashberg equations, with an assumed μ* of 0.13, the conventional value (arXiv:cond-mat/9604124), which we take at the phonons' root mean square energy", "program": "our DFT code", "known_error": "In our tests on 39 superconductors it gave 0.3 to 5.5 times the measured transition temperature, and typically 1.3 times, on 20 its λ was typically 1.5 times the value inferred from experiment, and a few metals that hardly superconduct, or don't, got transitions of up to 12 K, but no crystal in those tests has 4f moments."}, "notes": ["The mesh of phonons stands for a supercell 12 Å wide. The electrons' smearing of 0.4 eV, with which the phonons were calculated, can hide a weak charge-density wave. For the sums over the Fermi surface, the phonons and their coupling were interpolated onto a much denser mesh.", "The 4f moments of Pr, which would break the pairs and could remove any transition, are left out.", "Our own script gets the gap at 0 K, which is Δ and not 2Δ, from the isotropic transition by Mitrović's fit, the coherence length from that gap, and the penetration depth from λ and the plasma energy, as means over directions for a crystal without defects.", "The remaining notes are on the crystal's structure and ground state.", "Pr is calculated as trivalent, with its 4f electrons held in the core, so their moment and levels are left out. Its PAW file is pslibrary's, regenerated with an added f projector that was set by agreement with VASP."], "caution": "Some of these results are doubtful; see the notes after them.", "values": {"electron_phonon_coupling_lambda": 0.42, "lambda_by_the_element_that_moves": {"Pr": 0.25, "C": 0.05, "Cl": 0.12}, "three_lowest_branches_share_of_lambda_percent": 38, "most_strongly_coupled_share_of_the_zone_that_gives_half_of_lambda_percent": 22, "superconducting_temperature_without_4f_moments_K": 0.25, "superconducting_temperature_at_other_mu_star_without_4f_moments_K": {"0.10": 0.52, "0.16": 0.11}, "superconducting_temperature_anisotropic_without_4f_moments_K": 0.4, "superconducting_temperature_by_mcmillans_formula_without_4f_moments_K": 0.3, "superconducting_temperature_by_allen_and_dynes_formula_without_4f_moments_K": 0.3, "superconducting_gap_without_4f_moments_meV": 0.039, "london_penetration_depth_without_4f_moments_nm": 120, "coherence_length_without_4f_moments_nm": 1600, "sommerfeld_coefficient_with_phonon_enhancement_mJ_per_K2_per_mol_of_formula_units": 7.9, "states_of_both_spins_at_fermi_level_per_eV_per_atom": 0.21, "plasma_energy_eV": 2.0, "root_mean_square_fermi_speed_1e6_m_per_s": 0.41, "coupling_weighted_logarithmic_mean_phonon_energy_meV": 10, "coupling_weighted_root_mean_square_phonon_energy_meV": 25, "lambda_times_mean_square_phonon_energy_meV2": 270, "phonon_energy_below_which_half_of_lambda_lies_meV": 7.5, "highest_phonon_energy_meV": 150}, "structure": {"cell": {"a": 3.909, "b": 7.878, "c": 17.403}, "sites": [["Pr", "4g", 0, 0.2865, 0], ["Pr", "4i", 0, 0, 0.3281], ["C", "4i", 0, 0, 0.4595], ["Cl", "2b", 0, 0.5, 0.5], ["Cl", "8l", 0, 0.2263, 0.1678]], "relaxed_in": "r²SCAN", "starting_structure": "a calculated one from the Materials Project"}, "ground_state": {"method": "r²SCAN", "program": "our DFT code", "energy_above_hull_meV_per_atom": 0, "magnetic_order_without_4f_moments": "none"}, "notes_on_the_results": {"notes": ["The density of states is averaged over much less than 0.1 eV, and a mean over that range differs from it.", "The anisotropic transition temperature is from equations that let the gap vary over the Fermi surface, and follow the density of states away from the Fermi level. At a quarter of that temperature, the middle 90% of the states at the Fermi level have gaps of 0.039 to 0.080 meV, a spread of 73% of their mean. With a transition under 1 K, that spread is unsure, and isn't among the values.", "With an eighth of the points on the mesh for the Fermi surface, λ comes out 6% higher, and the transition 0.1 K higher. That is usually mostly the coarser mesh's own error, and no error bar. The density of states on the mesh for the Fermi surface is 5% above the converged one, so λ is probably about as much too high. The figure that is given for the states at the Fermi level is the converged one, and not the mesh's. The phonons' own mesh wasn't refined. The phonons were calculated directly at none of the wavevectors that would double the primitive cell, so an instability there could be missed.", "The remaining notes are on the crystal's structure and ground state.", "Learned potentials relaxed some other structures of this formula and put them higher, and DFT didn't calculate them, so one may still be lower."]}, "run_times": {"this_property": ["Our DFT code, r²SCAN single point (11 atoms, 40 k-points): 9 s on 4 vCPUs (Intel Xeon).", "Our DFT code, r²SCAN single point (11 atoms, 400 k-points): 11 s on 16 vCPUs (Intel Xeon).", "Our DFT code, r²SCAN relaxation (11 atoms, 160 k-points, 3 steps): 9 s on 16 vCPUs (Intel Xeon).", "Our DFT code, r²SCAN DFPT electron–phonon coupling with its ground state, Boltzmann resistivity and Eliashberg equations (11 atoms, 243 k-points, 9-point q-mesh, 4,608-point fine k- and q-mesh): 49 min on 60 vCPUs (Intel Xeon).", "Together these used 49 vCPU-hours."]}}